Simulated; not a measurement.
{"formula": "Na8SnSi6O18", "space_group": "R-3m", "property": "Seebeck coefficient against doping and temperature", "of": {"carriers": "holes"}, "method": {"name": "Boltzmann equation at a constant relaxation time, on HSE06's bands with spin–orbit coupling, as our own script fitted them to its levels and r²SCAN's", "program": "The DFT code and BoltzTraP2 26.3.1", "known_error": "In our only tests with gaps over 1 eV in r²SCAN, on three oxides and TiCoSb, whose gaps reach 2.2 eV, it fell short of all 14 measured coefficients, typically by a third."}, "notes": ["BoltzTraP2 interpolated the bands from 66 k-points that symmetry leaves distinct, and misses further points near the edges by about 3 meV.", "Each mass is that of one parabolic band with as many holes and the same conductivity or Seebeck coefficient.", "The values without an axis are for grains of all orientations side by side.", "While one sign of carrier conducts, the coefficient depends on how the relaxation time changes with energy, and not on its length. The second set of values has scattering in proportion to the density of states, which in doped crystals missed measurements by more, nearly always falling short, and sometimes had the wrong sign.", "Doping only moves the Fermi level in the static crystal's bands, which is crude at 10²¹ per cm³. Phonon drag and polarons are left out, and whether the crystal can be so doped or so heated isn't calculated.", "The remaining notes are on the crystal's structure and ground state.", "The gap in r²SCAN is typically 20 to 30% too narrow, by our tests."], "caution": "Some of these results are doubtful; see the notes after them.", "values": {"net_doping_per_cm3": [1e+18, 1e+19, 1e+20, 1e+21], "seebeck_coefficient_microvolt_per_K": {"300 K": [795, 596, 399, 204], "600 K": [851, 653, 454, 256], "900 K": [879, 681, 482, 283]}, "seebeck_coefficient_with_scattering_by_density_of_states_microvolt_per_K": {"300 K": [740, 542, 346, 164], "600 K": [847, 649, 451, 259], "900 K": [916, 718, 520, 325]}, "seebeck_coefficient_by_axis_microvolt_per_K": {"a": {"300 K": [797, 598, 400, 205], "600 K": [852, 654, 456, 257], "900 K": [882, 683, 485, 286]}, "c": {"300 K": [789, 591, 393, 202], "600 K": [847, 649, 450, 252], "900 K": [870, 672, 474, 274]}}, "conductivity_over_relaxation_time_1e18_per_ohm_m_s": {"300 K": [0.0029, 0.029, 0.28, 2.6], "600 K": [0.0019, 0.019, 0.19, 1.8], "900 K": [0.0014, 0.014, 0.14, 1.4]}, "conductivity_over_relaxation_time_by_axis_1e18_per_ohm_m_s": {"a": {"300 K": [0.0033, 0.033, 0.33, 3.0], "600 K": [0.0022, 0.022, 0.21, 2.0], "900 K": [0.0017, 0.017, 0.17, 1.6]}, "c": {"300 K": [0.002, 0.02, 0.2, 1.8], "600 K": [0.0013, 0.013, 0.13, 1.2], "900 K": [0.00095, 0.0095, 0.095, 0.91]}}, "fermi_level_below_the_valence_band_top_eV": {"300 K": [-0.18, -0.12, -0.06, 0.0], "600 K": [-0.42, -0.3, -0.18, -0.06], "900 K": [-0.67, -0.49, -0.31, -0.13]}, "conductivity_mass_in_electron_masses": {"300 K": [9.8, 9.8, 9.9, 11], "600 K": [15, 15, 15, 16], "900 K": [20, 20, 20, 21]}, "seebeck_mass_in_electron_masses": {"300 K": [10, 10, 10, 9.9], "600 K": [8.0, 8.0, 8.0, 7.7], "900 K": [6.6, 6.6, 6.6, 6.4]}, "highest_power_factor_over_relaxation_time_1e10_W_per_m_K2_s": {"300 K": 11, "600 K": 12, "900 K": 11}, "doping_at_that_power_factor_per_cm3": {"300 K": 1e+21, "600 K": 1e+21, "900 K": 1e+21}, "seebeck_coefficient_at_that_power_factor_microvolt_per_K": {"300 K": 204, "600 K": 256, "900 K": 283}, "gap_of_these_bands_eV": 5.96}, "structure": {"cell": {"a": 10.195, "c": 13.205}, "sites": [["Na", "6c", 0, 0, 0.2433], ["Na", "9d", 0.5, 0, 0.5], ["Na", "9e", 0.5, 0, 0], ["Sn", "3a", 0, 0, 0], ["Si", "18h", 0.1522, 0.8478, 0.5692], ["O", "18g", 0.2578, 0, 0.5], ["O", "18h", 0.0894, 0.9106, 0.099], ["O", "18h", 0.1125, 0.8875, 0.6761]], "relaxed_in": "r²SCAN", "starting_structure": "a calculated one from the Materials Project"}, "ground_state": {"method": "r²SCAN", "program": "dft", "energy_above_hull_meV_per_atom": 0, "magnetic_order": "none"}, "notes_on_the_results": {"notes": ["The holes are so heavy that they may hop rather than move in bands, which the calculation assumes.", "The bands are r²SCAN's, corrected by a fit to HSE06's own levels at 36 k-points. Near the edges the fit misses a point that is left out of it by about 5 meV, on average.", "The bands have a gap of 5.96 eV, against a gap of 4.87 eV in r²SCAN with spin–orbit coupling.", "Within 0.3 eV of their top, the valence bands have maxima at the zone-boundary point k = (0, 0, 1.5) (one valley, shared by 3 bands) and at the zone-boundary point k = (0, 0, 1.5) (one valley, 0.10 eV lower). Here k is in the reciprocal axes of the conventional cell. Valleys with a barrier of under 15 meV between them count as one.", "The highest power factor is sought among the dopings of 10¹⁷ to 10²¹ per cm³ that give the coefficient the carriers' own sign, and leave the Fermi level within 0.5 eV of the gap. At 300, 600 and 900 K it is still rising at one of those limits."]}, "run_times": {"this_property": ["r²SCAN+SOC single point with band energies, 4 runs (33 atoms, 3×3×3 k-mesh): from 19 s (bands at 18 k-points) to 72 s (bands at 72 k-points) on 16 vCPUs, summing to 2.5 min.", "Gaussian-process model of a hybrid's correction to the bands, 3 runs: 1 s each on 4 vCPUs (AMD EPYC), summing to 3 s.", "HSE06+SOC single point with band energies, 5 runs (33 atoms, 3×3×3 k-mesh, bands at 6 k-points, light settings): 6.3 to 9.0 min each on 16 vCPUs (Intel Xeon), summing to 39 min.", "BoltzTraP2, band interpolation and Boltzmann transport (33 atoms, 18 bands, 66 irreducible k-points): 4 s on 4 vCPUs (AMD EPYC).", "BoltzTraP2, band interpolation and search for valleys (33 atoms, 18 bands, 66 irreducible k-points): 1 s on 4 vCPUs (AMD EPYC).", "Together these used 11 vCPU-hours."]}}